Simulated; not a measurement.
{"formula": "CsHgAsSe3", "space_group": "P2_1/c", "property": "electric field gradients and quadrupole couplings", "method": {"name": "r²SCAN+rVV10", "program": "dft", "known_error": "These runs use's own PAW data, which differ from the ground state's."}, "notes": ["The gradients are for atoms at rest. Vzz is the tensor's principal value of largest size. A coupling is the size of eQVzz/h, for the isotope's tabulated quadrupole moment Q (Stone, IAEA, INDC(NDS)-0833, 2021). A site's number counts its element's sites in the structure's order.", "Spin–orbit coupling is left out, which can move the gradients at and beside Hg. In our tests it moved some heavy elements' by next to nothing, and Bi's in Bi₂Se₃ by over half.", "We haven't compared a gradient at Hg with measurement, so the known error doesn't cover it.", "The remaining notes are on the crystal's structure and ground state.", "The gap in r²SCAN+rVV10 is typically 20 to 30% too narrow, by our tests."], "caution": "Some of these results are doubtful; see the notes after them.", "structure": {"cell": {"a": 6.973, "b": 14.833, "c": 9.607, "beta": 129.58}, "sites": [["Cs", "4e", 0.051, 0.1893, 0.2037], ["Hg", "4e", 0.3532, 0.0398, 0.7507], ["As", "4e", 0.2413, 0.5492, 0.8503], ["Se", "4e", 0.1842, 0.0778, 0.9188], ["Se", "4e", 0.2613, 0.6147, 0.0874], ["Se", "4e", 0.4348, 0.6636, 0.8035]], "relaxed_in": "r²SCAN+rVV10", "starting_structure": "a measured one from the Crystallography Open Database"}, "values": {"sites": {"Cs": {"Vzz_1e21_V_per_m2": 5.34, "asymmetry": 0.95, "isotope": "133Cs", "quadrupole_coupling_size_MHz": 0.443, "highest_NQR_line_MHz": 0.086}, "Hg": {"Vzz_1e21_V_per_m2": 45.5, "asymmetry": 0.08, "Vzz_axis": "at 87° to its shortest bond (to Se)", "isotope": "201Hg", "quadrupole_coupling_size_MHz": 425, "highest_NQR_line_MHz": 213}, "As": {"Vzz_1e21_V_per_m2": -16.1, "asymmetry": 0.1, "isotope": "75As", "quadrupole_coupling_size_MHz": 121, "highest_NQR_line_MHz": 60.7}, "Se1": {"Vzz_1e21_V_per_m2": -32.9, "asymmetry": 0.75}, "Se2": {"Vzz_1e21_V_per_m2": -33.5, "asymmetry": 0.82}, "Se3": {"Vzz_1e21_V_per_m2": -37.1, "asymmetry": 0.7}}}, "ground_state": {"method": "r²SCAN+rVV10", "program": "dft", "energy_above_hull_meV_per_atom": 0, "magnetic_order": "none"}, "notes_on_the_results": {"notes": ["Among the atoms of Hg, Vzz lies along 2 different directions.", "Where the asymmetry is near 1, Vzz's sign and axis say little."]}, "run_times": {"this_property": ["r²SCAN+rVV10 single point with electric field gradients (24 atoms, 60 k-points): 79 s on 4 vCPUs (Intel Xeon)."]}}